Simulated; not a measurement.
{"formula": "CdAm6Si2S14", "space_group": "P3", "property": "magnetic ground state among collinear orders", "method": {"name": "r²SCAN", "program": "dft", "known_error": "On compounds of Ce, Yb and the actinides in our tests, it told rightly whether a magnet has a net moment or is an antiferromagnet in 29 of 41, and gave moments to 30 of 43 that have no magnetic order."}, "notes": ["The moments are spins alone, and a site's is that within a sphere whose radius is about 0.4 of its atom's shortest bond.", "A label such as Am1 counts that element's sites, in the structure's order.", "The values with spin–orbit coupling rest on a further run, with no atom moved and the spins started along c. All the others leave it out.", "The polarisation is averaged over about 0.1 eV.", "Nearly all the compounds of Am from which the hull is built are copies of like elements' compounds, so a missing competing phase is likelier than usual.", "A partly filled 5f shell has several states in r²SCAN, and a calculation can end in one that is up to 0.1 eV per atom above the lowest, with another gap and another ranking of the magnetic orders. In our tests against measurement, r²SCAN bound trivalent americium too weakly, by about 0.8 eV for each Am atom, and tetravalent by 0.4. So it can make americium divalent where it really isn't.", "The moments on americium are the spins alone, without the orbital moment. In trivalent americium, the usual kind, the orbital moment cancels the spin, so americium may really have no moment.", "r²SCAN can give a metal moments that are too large, or that the real one lacks, and can choose the wrong order."], "caution": "Some of these results are doubtful; see the notes after them.", "values": {"magnetic_order": "ferromagnetic", "kind_of_order_is_decided_in_this_method": true, "net_moment_μB_per_formula_unit": 36.0, "magnetisation_T": 0.83, "site_moments_μB": {"Am1": 5.92, "Am2": 5.93, "S2": -0.03, "S3": -0.14, "S4": -0.07, "S5": -0.16, "S6": -0.07}, "spin_polarisation_at_fermi_level_percent": 100, "whole_band_gap_of_the_insulating_spin_eV": 2.9, "with_spin_orbit": {"sizes_of_spin_moments_μB": {"Am": 5.72, "S": {"from": 0.03, "to": 0.14}}, "net_spin_moment_μB_per_formula_unit": 35.04}, "without_it_on_the_same_k_points": {"sizes_of_spin_moments_μB": {"Am": 5.92, "S": {"from": 0.03, "to": 0.16}}, "net_spin_moment_μB_per_formula_unit": 36.0}, "list_of_orders": [{"order": "parallel spins", "energy_meV_per_magnetic_atom": 0}, {"order": "spins opposed in none of the Am1–Am2 pairs at 4.23 Å, none at 4.31 Å, 2/3 of the Am2–Am2 pairs at 4.81 Å, 2/3 of the Am1–Am2 pairs at 5.44 Å, 2/3 at 5.50 Å and none of the Am1–Am1 pairs at 5.50 Å", "energy_meV_per_magnetic_atom": 12.3}, {"order": "spins opposed in 1/3 of the Am1–Am2 pairs at 4.23 Å, 1/3 at 4.31 Å, 2/3 of the Am2–Am2 pairs at 4.81 Å, 2/3 of the Am1–Am2 pairs at 5.44 Å, 2/3 at 5.50 Å and 2/3 of the Am1–Am1 pairs at 5.50 Å", "energy_meV_per_magnetic_atom": 31}]}, "structure": {"cell": {"a": 10.139, "c": 5.697}, "sites": [["Cd", "1a", 0, 0, -0.0053], ["Am", "3d", 0.1219, 0.3559, 0.2453], ["Am", "3d", 0.357, 0.2348, 0.7361], ["Si", "1b", "1/3", "2/3", 0.6603], ["Si", "1c", "2/3", "1/3", 0.1517], ["S", "1b", "1/3", "2/3", 0.0261], ["S", "1c", "2/3", "1/3", 0.5187], ["S", "3d", 0.0876, 0.2562, 0.7576], ["S", "3d", 0.113, 0.5891, 0.5121], ["S", "3d", 0.2551, 0.1688, 0.2497], ["S", "3d", 0.5238, 0.1124, 0.0071]], "relaxed_in": "r²SCAN", "starting_structure": "a guess, made by putting other elements into another crystal's structure, with its cell estimated from like compounds, by learned potentials and a fit to DFT's volumes"}, "ground_state": {"method": "r²SCAN", "program": "dft", "energy_above_hull_meV_per_atom": 10}, "notes_on_the_results": {"notes": ["By their coarse meshes of k-points, the list's energies can be several meV off.", "The pairs that S bridges at over 140° are Am–S–Am at 5.50 to 5.70 Å (145 to 152°).", "This is the lowest state found from nine collinear starts. The list's distances and energies, per Am, are from rougher runs with fewer k-points, on the structure relaxed from parallel spins. With the full k-points, and relaxed only where that promised a gain, the best other state lies 12.3 meV per Am higher. The list leaves out further states, from +36 up.", "It is a half-metal, with its gap in the minority spin. r²SCAN puts the filled 5f levels of americium too high and the empty ones too low, which can close a gap, and then makes its magnetic order and spin polarisation unreliable.", "Spin–orbit coupling takes the ground state's density of states at the Fermi level from 0.46 to 0.75 per eV per atom. So large a change may come from a sharp peak, and is then unreliable."]}}